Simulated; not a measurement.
{"property": "binding of a point defect to a dislocation", "host": "GaAs", "host_structure": "zinc-blende", "dislocation": "90° Shockley partial", "burgers_vector": "1/6⟨112⟩, 2.31 Å long", "line": "⟨110⟩", "glide_plane": "{111}", "core": "As core", "form": "glide set, with the double-period reconstruction", "defect": "interstitial H", "series": ["Interstitials at the 90° Shockley partial (As core; double period) in GaAs, by defect", "Interstitial H at the dislocations of GaAs, by dislocation"], "definition": "The defect's energy in the perfect crystal less that at its best place found at the core, each over the same cell without it, so that a positive value means attraction. The defect is defined by the atoms added and removed, and may take any shape. The main value has the Fermi level at the middle of each method's own gap, and on each side the charge that HSE06 makes stable there, among those found. The cores' own bands keep their filling.", "cell": "A periodic cell of 576 atoms, 16.0 Å long along the line, has two straight dislocations of opposite sign, joined by a ribbon of intrinsic stacking fault. Each lies 20 Å from the nearest other, and the cell was strained to cancel its mean stress, except along the line. The two cores are chemically unlike, and can carry opposite charges, which shifts each one's electrostatic potential. One dislocation takes the defect.", "method": "Plane-wave PAW DFT in our DFT code, at 0 K, with no vibrations or spin–orbit coupling. Every run has a cutoff of 330 eV (the middle of its fade, and below the program's default for many elements), with our DFT code's larger frozen core for As, and Gaussian smearing of 0.01 eV. r²SCAN relaxed the structures, at its own lattice. The values in HSE06 and a dielectric-dependent r²SCAN hybrid (8.6% exact exchange, which is 1/ε∞ in r²SCAN) are single points on those. Each supercell's energy follows our DFT code's search for lower electronic states, magnetic ones included. The reference is a perfect supercell of 576 atoms with the same length along the line. Forces are under 0.02 eV/Å, at the k-point (¼, ¼, ¼). Charged cells have Kumagai and Oba's correction, with r²SCAN's static permittivity (a mean of 13.7), and the two cells are aligned by the potential at the atoms farthest from the cores. A charge counts only where our own test finds its carriers bound to the defect, and not spread through the cell or along a core. A carrier that only a hybrid's own relaxation would trap is missed.", "search": "At the core the learned potential PET-MAD made 96 relaxations, from unlike hollows and other places and from random leaps. At each charge of the main search another learned potential relaxed 76 starts. DFT relaxed 28 structures: the lowest of those, and at other charges its own lowest and some with a bond opened. The perfect crystal was searched likewise, with 11 in DFT.", "known_errors": "This kind of calculation missed its small check against measurements. In Si, r²SCAN binds neutral O 44% and neutral B 90% more strongly than measured, and neutral Au 53% more weakly, though measurements average over sites. A weaker check of sites, mostly against images of nitride alloys, passed with 9 of 10: in eight cases in GaN, AlN and diamond (four from one experiment) r²SCAN puts the solute on the observed side of the core, as its size alone would, and in GaN it picks the dislocation that gathers more Al, but not the one that gathers more Mg. Binding energies in other hosts, and the charge levels, are unchecked. In 15 repeats, a cell with 1.8 times the atoms changed r²SCAN's binding by 0.025 eV (3%) on average, and by up to 0.08 eV (20%) for a charged dopant in GaAs. In 5, a longer line changed it by 0.016 eV (1%) on average. In 29 random cases, two searches from different seeds, one twice as wide and neither with exchanges of atoms, gave main values within 0.05 eV in 25. For a vacancy and an interstitial in SiC they differed by 0.6 and 0.7 eV (19 and 66%). In 6 cases the energy at some charge differed by over 0.1 eV, so the other charges and the levels are less sure. On 67 bindings in 14 semiconductors, r²SCAN in VASP differed by 0.024 eV (2%) on average, and at most by 0.18 eV (43%), for Cu in InP. That leaves out five in which VASP ended in another spin state, and those in which it gave no value. In 58 tests of r²SCAN, PBEsol and RPBE on small cells, these settings gave forces within 0.5% of those at 600 eV with the default cores.", "doubts": ["A charged defect's binding here includes the electrostatic potential of a charged line, which depends on the distance to the other core, and in a real crystal on its screening."], "charge": {"at_the_core": -1, "in_the_perfect_crystal": 1}, "binding_energy_eV": {"r²SCAN": 1.31, "HSE06": 1.26, "dielectric-dependent r²SCAN hybrid": 1.35}, "agreement": "All find attraction. They span 0.09 eV, or 7% of their mean size.", "by_charge": {"+3": {"r²SCAN at the core": "leaves holes in a band", "r²SCAN in the perfect crystal": "leaves holes in a band"}, "+1": {"r²SCAN at the core": "1 As at 1.54 Å, 0.0 μB, and metastable, as freeing carriers to a band gains 0.20 eV", "r²SCAN in the perfect crystal": "1 As + 1 Ga at 1.54–1.85 Å, 0.0 μB"}, "0": {"r²SCAN at the core": "1 As at 1.54 Å, 1.0 μB, and metastable, as freeing carriers to a band gains 0.74 eV", "r²SCAN in the perfect crystal": "1 Ga + 1 As at 1.66–1.72 Å, 1.0 μB, and metastable, as freeing carriers to a band gains 0.15 eV"}, "−1": {"r²SCAN at the core": "1 As at 1.52 Å, 0.0 μB", "r²SCAN in the perfect crystal": "1 Ga at 1.65 Å, 0.0 μB", "binding_eV": {"r²SCAN": 1.75, "HSE06": 1.73}}, "−2": {"r²SCAN at the core": "1 As at 1.51 Å, 1.0 μB, but not stable while the clean core is neutral, so the core itself may hold these carriers", "r²SCAN in the perfect crystal": "not calculated"}, "−3": {"r²SCAN at the core": "1 As at 1.50 Å, 0.0 μB, but not stable while the clean core is neutral, so the core itself may hold these carriers", "r²SCAN in the perfect crystal": "leaves electrons in a band"}}, "charge_levels": {"about": "Transitions between the charges that count, in eV above the perfect crystal's valence edge, so with no shallow, hydrogen-like ones. HSE06 has only the charges that r²SCAN makes stable in or near its gap, at the core or in the crystal. The core's are given only within the window in which the clean core stays neutral, as judged by the clean array's bands and by opening a bond to trap two carriers. Here it's narrowed by a deeper trap, which separate runs found by relaxing a guest's charged form without the guest.", "r²SCAN": {"crystal's_gap": 0.96, "in_the_perfect_crystal": {"+1/−1": 0.7}, "window": [0.2, 0.51], "at_the_core": "none found", "binding_eV_with_the_Fermi_level_at_the_window's_ends": [0.76, 1.38]}, "HSE06": {"crystal's_gap": 1.36, "in_the_perfect_crystal": {"+1/−1": 0.91}, "window": [0.25, 0.78], "at_the_core": "none found", "binding_eV_with_the_Fermi_level_at_the_window's_ends": [0.4, 1.46]}}, "by_place": {"about": "r²SCAN's binding at each unlike place that it relaxed, with the charge +1 there and in the perfect crystal. It leaves out 3 where the defect didn't hold that charge or the other dislocation changed, which may be lower.", "columns": ["x from the core's middle (Å)", "y", "the clean site's volume (% over the crystal's)", "nearest atoms", "binding (eV)"], "rows": [[1.2, 2.8, 4.9, "1 As at 1.54 Å", 0.16], [-0.2, 2.8, 4.7, "1 As at 1.54 Å", 0.12], [-2.3, 3.0, 2.7, "1 As at 1.55 Å", 0.12], [-5.0, -0.2, 0.7, "1 As at 1.55 Å", 0.07]]}, "structures_in_r²SCAN": {"about": "Of the main states. Atoms are given in Å from the guest, with z along the line, and at the core y normal to {111}. The crystal's nearest neighbours are 2.45 Å apart. An interstitial's clean site is the six nearest atoms of the clean cell. A Löwdin charge depends on its basis, and suits only a comparison of the two places.", "clean_core": {"period_ang": 8.02, "in_8.02_ang_of_line": {"rings_of_3_4_5_or_7_atoms": {"5": 4, "7": 8}, "atoms_without_their_four_usual_neighbours": {"As bonded to 1 As and 3 Ga": 4}}, "shortest_and_longest_bonds_ang": {"Ga–As": [2.39, 2.58], "As–As": [2.51, 2.51]}, "least_and_greatest_bond_angle_deg": [94, 133]}, "at_the_core": {"ang_from_the_core's_middle": 1.8, "side": "the extra half-plane's (compressed)", "clean_site's_Voronoi_volume_percent_over_the_crystal's": 2.4, "electron's_potential_energy_at_the_clean_site_over_the_far_atoms'_eV": -0.47, "nearest_atoms": "1 As at 1.52 Å", "host_atoms_that_moved_over_0.3_bonds": 1, "Lowdin_charge_e": -0.01, "moment_added_to_the_cell_muB": 0.0, "charge_correction_eV": 0.05, "atoms": ["H 0.00 0.00 0.00", "As -1.41 0.00 0.57", "As 1.49 0.07 -2.02", "Ga 2.47 1.09 0.17", "As 1.60 0.24 2.26", "Ga -2.22 1.10 -1.45", "Ga -1.54 -2.43 0.44", "Ga -0.73 1.08 2.67", "As -0.80 0.05 -3.12", "Ga 1.85 -2.35 -1.72", "As -0.38 -3.25 -1.55", "Ga 1.83 -2.23 2.31", "As -0.39 -3.16 2.44", "As 2.14 3.53 0.28", "As -1.57 3.48 -1.61", "As 2.97 -3.07 0.32"]}, "in_the_perfect_crystal": {"nearest_atoms": "1 As + 1 Ga at 1.54–1.85 Å", "host_atoms_that_moved_over_0.3_bonds": 0, "Lowdin_charge_e": -0.03, "moment_added_to_the_cell_muB": 0.0, "charge_correction_eV": 0.06, "atoms": ["H 0.00 0.00 0.00", "As 0.72 -0.50 -1.26", "Ga -0.89 0.63 1.49", "Ga 0.55 -2.95 -0.98", "Ga 2.97 0.47 -0.98", "Ga -0.67 0.47 -3.06", "As 0.55 -0.39 3.13", "As -3.03 -0.38 1.08", "As -0.64 2.99 1.08", "As 1.69 -3.65 1.06", "As 4.01 -0.38 1.06", "As -1.79 -3.65 -0.95", "As 2.85 2.91 -0.95", "As -2.95 -0.38 -2.95", "As -0.63 2.91 -2.95", "Ga 0.51 -2.85 3.06", "Ga 2.87 0.47 3.06", "Ga -2.94 -2.85 1.07", "Ga 1.71 3.73 1.07", "Ga -4.12 0.47 -0.96", "Ga -1.82 3.73 -0.96"]}}, "run_times": ["r²SCAN relaxation of the host alone in the dipole's cell, with a search for lower electronic states, in our DFT code (576 atoms): 49 s on one H100.", "a search of a defect's sites and shapes, with the learned potential PET-MAD, 2 runs (576 atoms): 252 to 439 s each on 16 vCPUs (AMD EPYC, Intel Xeon).", "r²SCAN relaxation of the defect in the dipole's cell, with a search for lower electronic states, in our DFT code, 18 runs (577 atoms): 50 to 107 s each on one H100.", "r²SCAN relaxation of the defect in the dipole's cell, with a search for lower electronic states, in our DFT code, 10 runs (577 atoms): 49 to 106 s each on one H200.", "relaxations with a learned potential, and not DFT, 11 runs (577 atoms): 15 to 25 s each on one shared H100.", "r²SCAN relaxation of the host after the guest has left, in the dipole's cell, with a search for lower electronic states, in our DFT code, 2 runs (576 atoms): 63 to 69 s each on one H200.", "r²SCAN relaxation of the host after the guest has left, in the dipole's cell, with a search for lower electronic states, in our DFT code (576 atoms): 58 s on one H100.", "HSE06 single point of the defect in the dipole's cell, with a search for lower electronic states, in our DFT code, 2 runs (577 atoms): 95 to 100 s each on one H200.", "HSE06 single point of the host alone in the dipole's cell, with a search for lower electronic states, in our DFT code (576 atoms): 87 s on one H200.", "HSE06 single point of the defect in the dipole's cell, with a search for lower electronic states, in our DFT code, 2 runs (577 atoms): 100 to 102 s each on one H100.", "r²SCAN relaxation of carriers that the clean core traps, in the dipole's cell, with a search for lower electronic states, in our DFT code, 2 runs (576 atoms): 57 to 72 s each on one H200.", "HSE06 single point of carriers that the clean core traps, in the dipole's cell, with a search for lower electronic states, in our DFT code (576 atoms): 92 s on one H200.", "dielectric-dependent r²SCAN hybrid single point of the defect in the dipole's cell, with a search for lower electronic states, in our DFT code (577 atoms): 127 s on one H100.", "dielectric-dependent r²SCAN hybrid single point of the host alone in the dipole's cell, with a search for lower electronic states, in our DFT code (576 atoms): 120 s on one H200.", "r²SCAN relaxation of the host alone in the perfect supercell, with a search for lower electronic states, in our DFT code (576 atoms): 41 s on one H100.", "r²SCAN relaxation of the defect in the perfect supercell, with a search for lower electronic states, in our DFT code, 9 runs (577 atoms): 47 to 118 s each on one H100.", "r²SCAN relaxation of the defect in the perfect supercell, with a search for lower electronic states, in our DFT code, 2 runs (577 atoms): 44 to 94 s each on one H200.", "HSE06 single point of the defect in the perfect supercell, with a search for lower electronic states, in our DFT code (577 atoms): 91 s on one H200.", "HSE06 single point of the host alone in the perfect supercell, with a search for lower electronic states, in our DFT code (576 atoms): 87 s on one H200.", "HSE06 single point of the defect in the perfect supercell, with a search for lower electronic states, in our DFT code (577 atoms): 98 s on one H100.", "dielectric-dependent r²SCAN hybrid single point of the defect in the perfect supercell, with a search for lower electronic states, in our DFT code (577 atoms): 121 s on one H100.", "dielectric-dependent r²SCAN hybrid single point of the host alone in the perfect supercell, with a search for lower electronic states, in our DFT code (576 atoms): 114 s on one H200."]}